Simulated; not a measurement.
{"material": "amorphous SiO₂/largely crystalline HfO₂ with an oxide layer of 75% Ga and 25% Mo", "family": "dipole layers between amorphous silica and largely crystalline hafnia", "design": {"dopant": "Mo", "codopant": "Ga", "share": 75}, "added_cations_1e14_per_cm2": {"Ga": 5.44, "Mo": 1.81}, "method": "Learned potentials made this structure. NEP89 quenched the two films, and PET-MAD relaxed them, and then, with every mass set to 25 u, melted the middle of the stack at 5000 K, held it at 3200 K for 4.5 ps, cooled it to 1400 K in 9 ps and then to 100 K, and relaxed it. r²SCAN at 500 eV (PAW, Γ point, dipole correction) then relaxed it for up to 12 steps, towards 0.12 eV/Å. Atoms tagged 0 stayed where the potentials put them, and those tagged 2 moved as one body. The undoped stacks' and crystalline oxides' values were calculated beforehand in the DFT code, with the same PAW files. A threshold shift is the vacuum step of a blank, which is the same stack with a layer of HfO₂, less this stack's.", "check_against_measurements": "This method missed its check: for six elements, differences between mean shifts were 0.32 V off, where 0.25 was allowed and predicting no change gives 0.44. That supports a large change's direction, and not its size. The other quantities are unchecked. No measured shift was compared for Ga. No measured shift was compared for Mo.", "limits": "There is no silicon channel, gate metal or fixed charge, and the layer was put at the interface by hand. The potentials have no explicit long-range electrostatics. PET-MAD's energies favour large dipoles more than r²SCAN's do, so it probably exaggerates differences between layers. The slab's free faces can set its gap. The melt's height is fixed by an assumed volume for each oxide, which the added thickness mostly repeats.", "note": "This is one small glass. Its step scatters from glass to glass by 0.6 to 1.2 V, depending on the layer, so only the mean of many is a prediction. A state's shares are as the DFT code divides it among the atoms, and another division would give other shares.", "zero_of_the_shifts": "The blank only adds HfO₂ to HfO₂, which should shift nothing, yet its vacuum step lies 0.26 ± 0.05 V from that of the stack with no layer, for an unknown cause. So the zero of these shifts is unsure by about that much, and those from the blank were mostly more negative than the measured ones.", "threshold_shift_of_all_cells_V": {"mean": 0.204, "standard_error": 0.068, "cells": 126, "mean_from_the_stack_with_no_layer": 0.467}, "r2SCAN": {"vacuum_step_hafnia_less_silica_eV": -1.822, "slab_gap_eV": 2.135, "highest_filled_state_shares": {"Si": 0.02, "O": 0.95, "Hf": 0.01, "Ga": 0.01, "Mo": 0.0}, "lowest_empty_state_shares": {"Si": 0.0, "O": 0.41, "Hf": 0.05, "Ga": 0.01, "Mo": 0.53}, "threshold_shift_V": -0.199, "largest_force_left_eV_per_angstrom": 0.103, "dopants": {"Ga": {"effective_coordination_number": 4.27, "oxygen_bond_angstrom": 1.891, "share_of_its_oxygens_on_Si": 0.26, "share_of_its_oxygens_on_Hf": 0.65}, "Mo": {"effective_coordination_number": 3.76, "oxygen_bond_angstrom": 1.77, "share_of_its_oxygens_on_Si": 0.0, "share_of_its_oxygens_on_Hf": 0.62}}, "Si_O_Si_bridges": 40, "oxygens_on_one_Si": 15, "O_O_bonds": 0}, "structure_from_the_learned_potentials": {"cell_angstrom": [10.5, 10.5, 29.0], "elements": "Si O O Si O O Si O O O O O O O O O O O Si Si O Si O O O O Si Si O O Si O O Si Si O Si O Si Si O O O O Si Si O O O O O O O Si Si O O O Si Si Si O O Si O O O Si O O O Si O Hf Hf O Hf O O O Hf O O Hf O O O O O O Hf Hf Hf O O O O Hf O Hf Hf O O Hf Hf O O Hf O Hf Hf O Hf O Hf O Hf O O O O O Hf O O Hf O O O Hf O O O O O O O O O O O Hf O Hf O O Ga Ga Ga O O O O O O O O Ga O Ga O O O Mo Mo Ga O", "tags": "11011001011100100110111101100100010001010000011110010010001101101000101011122212211221222112121122221112122112222112111122112212112121122122111211111111111111111111111", "positions_angstrom": [[6.278, 1.13, 12.797], [3.502, 6.79, 9.588], [6.627, 9.704, 5.299], [0.465, 1.461, 11.02], [7.364, 6.086, 12.262], [6.718, 4.893, 7.493], [4.509, 2.993, 8.206], [5.882, 2.938, 9.063], [7.6, 8.615, 7.59], [0.69, 0.134, 10.112], [5.206, 5.517, 11.14], [5.719, 0.114, 11.676], [5.556, 5.339, 5.155], [1.045, 4.351, 5.816], [3.95, 9.756, 9.72], [8.348, 3.036, 8.156], [1.243, 9.675, 5.43], [7.466, 4.81, 10.013], [10.289, 6.574, 10.205], [0.204, 8.68, 6.206], [0.14, 9.477, 13.789], [1.024, 1.731, 16.767], [2.582, 1.356, 17.1], [0.727, 7.915, 10.125], [4.457, 6.346, 7.275], [0.38, 1.355, 12.591], [3.818, 6.52, 11.14], [7.862, 9.688, 6.375], [9.864, 2.401, 6.119], [0.404, 5.112, 9.824], [4.021, 10.445, 8.315], [7.293, 3.114, 5.708], [2.915, 6.08, 5.182], [0.528, 3.546, 9.642], [3.371, 5.82, 8.338], [4.822, 3.277, 6.626], [7.117, 3.914, 8.736], [8.977, 9.311, 9.643], [1.555, 5.878, 6.072], [6.755, 6.046, 10.786], [3.652, 4.265, 8.755], [3.831, 10.454, 5.195], [1.917, 5.953, 7.653], [3.85, 1.557, 8.405], [6.113, 4.17, 6.154], [2.347, 3.992, 12.047], [6.811, 7.422, 9.903], [9.822, 6.421, 11.729], [7.389, 8.49, 17.82], [1.891, 1.73, 6.048], [5.171, 9.845, 7.334], [1.698, 2.953, 10.755], [8.015, 0.734, 6.864], [0.844, 2.901, 6.552], [8.638, 7.035, 12.68], [9.223, 9.119, 5.698], [2.683, 10.059, 7.48], [0.941, 3.118, 8.166], [0.097, 9.247, 9.408], [8.063, 8.081, 9.049], [2.395, 0.167, 5.993], [2.626, 5.528, 11.619], [8.245, 8.544, 12.193], [8.362, 2.306, 6.685], [6.484, 2.691, 12.318], [4.749, 7.971, 5.276], [0.517, 7.113, 5.814], [4.431, 6.442, 5.661], [9.13, 6.825, 9.072], [0.293, 8.938, 7.813], [9.942, 2.482, 10.256], [5.069, 9.499, 5.734], [2.392, 1.617, 14.399], [6.339, 2.075, 19.74], [4.177, 1.722, 15.506], [3.702, 9.074, 22.025], [4.819, 7.326, 22.314], [6.184, 0.323, 23.786], [5.396, 5.08, 14.088], [3.7, 5.579, 22.026], [4.817, 0.325, 22.311], [0.262, 7.355, 20.204], [5.072, 0.277, 20.184], [7.482, 9.068, 23.415], [3.702, 2.077, 22.024], [5.074, 7.306, 20.126], [8.952, 5.572, 22.026], [6.228, 2.069, 21.828], [8.627, 0.319, 23.837], [4.85, 7.293, 16.441], [8.525, 9.396, 13.945], [2.234, 9.073, 23.419], [0.98, 9.242, 19.728], [3.378, 3.826, 23.838], [10.293, 3.746, 20.236], [10.208, 0.391, 20.25], [8.626, 3.817, 23.836], [4.816, 3.827, 22.312], [8.631, 7.32, 23.843], [7.479, 2.068, 23.412], [5.42, 5.364, 15.957], [9.935, 9.208, 18.341], [7.037, 9.203, 15.166], [2.231, 2.075, 23.414], [3.772, 0.226, 18.481], [0.935, 3.825, 23.788], [8.953, 9.068, 22.025], [6.551, 8.97, 19.681], [6.213, 2.6, 15.534], [10.071, 7.32, 22.317], [10.067, 3.82, 22.312], [0.982, 9.064, 21.835], [7.482, 5.569, 23.415], [2.028, 3.463, 19.205], [3.995, 7.287, 18.365], [3.383, 7.327, 23.845], [3.777, 3.928, 18.483], [2.632, 5.841, 18.684], [4.956, 3.879, 20.214], [7.731, 0.639, 13.334], [6.23, 9.066, 21.831], [6.19, 7.32, 23.788], [0.438, 2.654, 14.288], [4.739, 0.102, 16.516], [6.185, 3.823, 23.786], [2.231, 5.575, 23.418], [4.088, 3.896, 16.42], [0.978, 2.069, 21.83], [7.436, 3.718, 19.527], [0.707, 5.399, 19.517], [6.229, 5.57, 21.83], [9.889, 6.01, 18.178], [0.979, 5.569, 21.832], [4.838, 2.107, 18.367], [7.528, 0.371, 19.406], [3.377, 0.326, 23.836], [8.951, 2.068, 22.022], [7.343, 4.777, 16.544], [0.94, 7.32, 23.793], [0.936, 0.325, 23.787], [5.091, 9.093, 18.314], [6.572, 5.452, 19.806], [2.598, 8.774, 18.578], [10.067, 0.319, 22.313], [2.654, 10.111, 12.452], [1.16, 4.032, 13.117], [5.91, 9.014, 16.485], [8.946, 7.552, 18.346], [9.194, 0.454, 18.591], [3.7, 3.298, 12.455], [7.726, 7.156, 19.857], [2.564, 9.367, 15.116], [0.926, 3.231, 16.152], [8.184, 1.946, 17.341], [5.074, 1.113, 13.928], [8.946, 3.104, 14.714], [0.325, 0.853, 15.559], [5.355, 4.029, 12.616], [4.148, 7.832, 11.939], [0.959, 2.077, 19.892], [5.265, 5.487, 18.22], [0.149, 1.571, 18.137], [2.19, 0.533, 19.719], [7.782, 3.085, 16.061], [1.726, 10.283, 13.974], [4.24, 9.621, 11.491], [8.889, 7.262, 14.225]]}, "structure_after_r2SCAN": {"cell_angstrom": [10.5, 10.5, 29.0], "elements": "Si O O Si O O Si O O O O O O O O O O O Si Si O Si O O O O Si Si O O Si O O Si Si O Si O Si Si O O O O Si Si O O O O O O O Si Si O O O Si Si Si O O Si O O O Si O O O Si O Hf Hf O Hf O O O Hf O O Hf O O O O O O Hf Hf Hf O O O O Hf O Hf Hf O O Hf Hf O O Hf O Hf Hf O Hf O Hf O Hf O O O O O Hf O O Hf O O O Hf O O O O O O O O O O O Hf O Hf O O Ga Ga Ga O O O O O O O O Ga O Ga O O O Mo Mo Ga O", "tags": "11011001011100100110111101100100010001010000011110010010001101101000101011122212211221222112121122221112122112222112111122112212112121122122111211111111111111111111111", "positions_angstrom": [[6.449, 0.965, 12.777], [3.512, 6.75, 9.619], [6.627, 9.704, 5.299], [0.517, 1.434, 11.049], [7.415, 6.037, 12.274], [6.718, 4.893, 7.493], [4.509, 2.993, 8.206], [5.878, 2.95, 9.071], [7.6, 8.615, 7.59], [0.705, 0.118, 10.117], [5.272, 5.446, 11.134], [5.878, -0.066, 11.681], [5.556, 5.339, 5.155], [1.045, 4.351, 5.816], [3.97, 9.763, 9.725], [8.348, 3.036, 8.156], [1.243, 9.675, 5.43], [7.52, 4.789, 10.011], [10.322, 6.541, 10.175], [0.204, 8.68, 6.206], [0.308, 9.332, 13.751], [1.253, 1.442, 16.831], [2.806, 1.054, 17.164], [0.735, 7.898, 10.125], [4.457, 6.346, 7.275], [0.511, 1.297, 12.625], [3.892, 6.438, 11.151], [7.862, 9.688, 6.375], [9.864, 2.401, 6.119], [0.466, 5.092, 9.797], [4.021, 10.445, 8.315], [7.293, 3.114, 5.708], [2.915, 6.08, 5.182], [0.559, 3.522, 9.653], [3.371, 5.82, 8.338], [4.822, 3.277, 6.626], [7.117, 3.914, 8.736], [8.988, 9.29, 9.649], [1.555, 5.878, 6.072], [6.803, 6.012, 10.796], [3.652, 4.265, 8.755], [3.831, 10.454, 5.195], [1.917, 5.953, 7.653], [3.85, 1.557, 8.405], [6.113, 4.17, 6.154], [2.477, 3.889, 12.036], [6.852, 7.395, 9.922], [9.877, 6.31, 11.696], [7.592, 8.082, 17.888], [1.891, 1.73, 6.048], [5.171, 9.845, 7.334], [1.737, 2.918, 10.759], [8.015, 0.734, 6.864], [0.844, 2.901, 6.552], [8.73, 6.928, 12.678], [9.223, 9.119, 5.698], [2.683, 10.059, 7.48], [0.941, 3.118, 8.166], [0.106, 9.233, 9.41], [8.081, 8.064, 9.041], [2.395, 0.167, 5.993], [2.715, 5.443, 11.66], [8.382, 8.452, 12.216], [8.362, 2.306, 6.685], [6.66, 2.516, 12.273], [4.749, 7.971, 5.276], [0.517, 7.113, 5.814], [4.431, 6.442, 5.661], [9.156, 6.807, 9.049], [0.293, 8.938, 7.813], [9.982, 2.465, 10.304], [5.069, 9.499, 5.734], [2.596, 1.444, 14.449], [6.575, 1.71, 19.801], [4.4, 1.432, 15.569], [3.948, 8.711, 22.091], [5.065, 6.963, 22.38], [6.43, -0.04, 23.852], [5.58, 4.738, 14.141], [3.946, 5.216, 22.092], [5.063, -0.038, 22.377], [0.5, 6.991, 20.27], [5.305, -0.09, 20.246], [7.729, 8.705, 23.481], [3.948, 1.714, 22.09], [5.3, 6.955, 20.182], [9.198, 5.209, 22.092], [6.474, 1.706, 21.894], [8.873, -0.044, 23.903], [5.077, 6.955, 16.489], [8.709, 9.261, 13.972], [2.48, 8.71, 23.485], [1.208, 8.877, 19.783], [3.624, 3.464, 23.904], [10.529, 3.387, 20.295], [10.44, 0.036, 20.316], [8.873, 3.454, 23.902], [5.062, 3.464, 22.378], [8.878, 6.958, 23.909], [7.725, 1.705, 23.478], [5.636, 5.028, 16.008], [10.148, 8.847, 18.417], [7.3, 9.077, 15.3], [2.477, 1.712, 23.48], [3.991, -0.121, 18.532], [1.181, 3.462, 23.854], [9.199, 8.705, 22.091], [6.774, 8.61, 19.738], [6.463, 2.206, 15.677], [10.317, 6.957, 22.383], [10.313, 3.457, 22.378], [1.228, 8.7, 21.901], [7.728, 5.206, 23.481], [2.281, 3.106, 19.311], [4.224, 6.934, 18.417], [3.629, 6.964, 23.911], [4.007, 3.576, 18.552], [2.862, 5.48, 18.734], [5.188, 3.531, 20.28], [7.884, 0.477, 13.361], [6.476, 8.704, 21.897], [6.436, 6.958, 23.854], [0.696, 2.509, 14.383], [4.932, -0.229, 16.55], [6.431, 3.46, 23.852], [2.477, 5.212, 23.484], [4.322, 3.541, 16.483], [1.224, 1.706, 21.896], [7.653, 3.369, 19.602], [0.946, 5.037, 19.576], [6.475, 5.207, 21.896], [10.126, 5.651, 18.24], [1.226, 5.206, 21.898], [5.069, 1.752, 18.445], [7.761, -0.001, 19.486], [3.623, -0.037, 23.902], [9.197, 1.705, 22.088], [7.546, 4.447, 16.613], [1.186, 6.957, 23.859], [1.182, -0.038, 23.853], [5.316, 8.754, 18.362], [6.792, 5.098, 19.867], [2.83, 8.416, 18.656], [10.313, -0.044, 22.379], [2.783, 10.013, 12.438], [1.392, 3.895, 13.216], [6.128, 8.703, 16.543], [9.168, 7.186, 18.416], [9.43, 0.11, 18.665], [3.843, 3.147, 12.299], [7.96, 6.794, 19.94], [2.756, 9.165, 15.061], [1.161, 2.971, 16.287], [8.428, 1.61, 17.477], [5.246, 0.987, 13.919], [9.179, 2.793, 14.84], [0.559, 0.617, 15.583], [5.495, 3.816, 12.581], [4.254, 7.747, 11.945], [1.198, 1.716, 19.956], [5.486, 5.14, 18.271], [0.389, 1.218, 18.196], [2.416, 0.176, 19.776], [8.019, 2.746, 16.186], [1.892, 10.124, 13.978], [4.355, 9.524, 11.462], [9.031, 7.115, 14.218]]}, "run_times": ["melt and quench of 2 cells with the learned potential PET-MAD, 64 runs (167 atoms): 2,276 to 6,122 s each on 4 vCPUs (AMD EPYC, Intel Xeon).", "r²SCAN relaxation, 128 runs (167 atoms): 87 to 890 s each on 16 vCPUs (AMD EPYC, Intel Xeon).", "HSE06 single point, 4 runs (167 atoms): 673 to 1,024 s each on 16 vCPUs (AMD EPYC, Intel Xeon)."]}